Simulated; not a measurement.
{"property": "capture of carriers at a defect's level", "host": "4H-SiC", "formula": "SiC", "space_group": "P6_3mc", "defect": "B on a site of Si next to S on a site of C", "symbol": "B_Si–S_C", "level": "(+1/0)", "lies_on": "the hexagonal site of C and the hexagonal site of Si", "series": ["Capture at the levels of B_Si–S_C in 4H-SiC", "Capture at the (+1/0) level of B_Si in 4H-SiC, alone and with a neighbouring defect", "Capture at the (+1/0) level of S_C in 4H-SiC, alone and with a neighbouring defect"], "method": "Every value is calculated by DFT, and not measured, in our plane-wave PAW DFT code. Each is under its method's name: the screened hybrid HSE06; DD-r²SCAN, which is r²SCAN with a share of 1/ε∞ = 0.151 of unscreened exact exchange; the middle-range hybrid HISS; or plain r²SCAN, whose gap is too narrow. The cell has 160 sites, on r²SCAN's lattice, with a shifted 2×2×2 k-mesh and smooth cutoffs centred on 390 eV (HSE06, DD-r²SCAN, HISS and r²SCAN). Each charge's start came from a search of many sites, shapes and spins in r²SCAN and HSE06, on an earlier build. HSE06 relaxed those starts. To find two states that a downhill path joins, one charge's structure is then given the other charge and relaxed. Each method relaxed both states at those spins, and followed each along the line through the minima, with closed shells kept unpolarised. Lower electronic states were searched for at both minima's structures, and not at the other points. The points take a looser SCF tolerance than the default, which moved a test's energy by under 0.2 meV. Where the carrier leaves its orbital on the defect, the difference of the two curves is extended as a straight line. Levels have Kumagai and Oba's correction (Phys. Rev. B 89, 195205), and count from that method's own band edges. The ions beyond the cell are added, as a second vibration that a point charge displaces, to the relaxation energies, Huang–Rhys factors, light, barriers and cross-sections. Cross-sections follow Alkauskas, Yan and Van de Walle (Phys. Rev. B 90, 075202), on each method's anharmonic curves. All take HSE06's electron–phonon coupling with the bands within 26 meV of the edge, uncorrected for the cell's charge, and a point charge's Sommerfeld factor at HSE06's harmonic mean mass. That analysis is by our own code. There is no spin–orbit coupling, dispersion term, vibrational entropy or narrowing of the gap by vibrations.", "lab_check": {"result": "This kind missed most of the marks that were set before it was compared with measurements. Only its levels passed. The figures are HSE06's, mostly for Si, Ge and GaN, and no gate oxide or silicon nitride was checked.", "levels": "Passed in HSE06 and DD-r²SCAN, and missed in the other two. 55 of 57 were found, and missed by 0.13 eV on average (10% of the gap), and by up to 0.67. DD-r²SCAN's missed by 0.13, HISS's by 0.18 and r²SCAN's by 0.28. Differences within a host missed by 0.14 eV, which is 90% of their mean size, though those over 0.2 eV had the right sign in 93% of pairs. The only three in oxides (Ga₂O₃ and ZnO) were all about 0.4 eV too shallow (34 to 71% of their depth). HSE06's gaps of GaN and AlN are 8% too narrow, and the other hybrids' 5 to 16% too wide. Oxides' gaps may be further off.", "relaxation_energies": "Missed. 20 were too large by 0.17 eV on average (53% of the measured mean), as an offset and not a factor, and the other hybrids' were larger still. In GaN about 0.07 eV of that comes from how the measured ones are defined. Changes within a host were good to 28%, and those over 0.1 eV had the right sign in 96% of pairs. Ten phonon energies were 37% too low, largely as they leave out the ions beyond the cell.", "light": "Missed. All 16 energies were too low, by 0.45 eV on average (17%; DD-r²SCAN's missed by 12% and HISS's by 11%) and by up to 1.3 in ZnO, though changes over 0.2 eV within a host all had the right sign. Ten widths in GaN were within 11% on average, but their order was unreliable.", "cross_sections": "Missed badly. 30 of 44 got a value. The 16 that release under three times their relaxation energy were off by a median factor of 10, and by up to 10⁵. The other 14 were off by a median factor of about 6,000, and by up to 10¹⁰ or more, nearly all too low, as were all 7 at attractive centres.", "barriers": "Missed. The cross-sections' own had a value for only 11, which missed by 0.02 eV on average, or as much as their size. Of the 16 classical barriers on the curves, 8 were under 0.1 eV, and the rest were 0.12 to 2.3 eV. So a high barrier or a small cross-section here doesn't show that the real capture is slow."}, "known_error": "A random sample, of 69 levels of 25 defects, was repeated in HSE06 in a cell about twice as large, at one k-point. In gaps over 2 eV the levels moved by 0.3% of the gap on average, the relaxation energies by 1.5% of their mean and the barriers by 5% of theirs. In narrower gaps those were 1.3%, 7% and 27%, the last mostly in a few cases. Cross-sections typically moved under twofold, but at worst by over 10⁵ (in Ge). By the later, fuller set of those repeats, about one in nine distances between the minima, and one in seven Huang–Rhys factors, moved by 10% or more. Searching 26 crossings in all coordinates changed their barriers by about 20% of their mean, and lowered 5 by over 0.1 eV. In a small cell, VASP's HSE06 repeated 172 sums of the two relaxation energies to 0.3% of their mean in the wider gaps, and to 0.5% in the narrower. In one more it ended in another electronic state, and was 55% higher. A barrier that rests on an extended curve is rough. Searching 61 defects again, with three times the random moves, found a lower state at 7 of their 183 stable charges (4%).", "definitions": "Q is the mass-weighted distance along the straight line from the higher charge's minimum (x = 0) to the lower's (x = 1). A charge's relaxation energy is its energy at the other's structure above its own minimum. Its phonon energy is from the cell's curvature along Q about that minimum, and its Huang–Rhys factor counts the phonons in its relaxation. A barrier on the curves is the least classical energy at which the two states meet, with the carrier at its band's edge. Tunnelling or a crossing off the line can make a real activation energy far lower, and a repulsive centre's field adds to it. Marcus's is (released − λ)²/4λ, for the mean relaxation energy λ, where the two are within twofold. A capture is inverted if it releases more than the final charge's relaxation energy. Light's energies are vertical ones, between the level and that band's edge. They're given where they lie in the gap and both charges keep the carrier on the defect, and don't show that it glows. A width is at half height, for a Gaussian. It takes one vibration along the line for all those in the cell, and so is narrower than they would give wherever soft and stiff ones both take part. A cross-section is for direct capture by many phonons alone, into one final structure, and is the coefficient over √(3kT/m), with the density-of-states mass. It leaves out capture through excited or hydrogen-like states, other vibrations, Auger capture and light, so a real one can be far larger. The carrier is taken to be in its band, though many oxides trap holes by themselves. A host's atom between the sites, with an empty site beside it, has sometimes just swung aside by about 1 Å, with its bonds whole. A small v is a vacancy.", "notes_with_values_in_HSE06_unless_they_name_another_method": ["Some of these results are doubtful; see the notes after them."], "band_gap_eV": {"HSE06": 3.14, "DD-r²SCAN": 3.5, "HISS": 3.68, "r²SCAN": 2.61}, "level_above_valence_band_eV": {"HSE06": 3.05, "DD-r²SCAN": 3.17, "HISS": 3.49, "r²SCAN": 2.55}, "distance_between_the_minima_u½Å": {"HSE06": 1.03, "DD-r²SCAN": 1.27, "HISS": 1.28, "r²SCAN": 1.07}, "longest_move_of_an_atom_Å": {"HSE06": 0.16, "DD-r²SCAN": 0.2, "HISS": 0.21, "r²SCAN": 0.17}, "part_of_each_relaxation_energy_from_ions_beyond_the_cell_eV": 0.09, "states": [{"charge": 1, "net_spin_μB": 0, "structure_in_HSE06": "One S lies on a 4-fold site of C, with 1 B at 2.09 Å and 3 Si at 2.18 Å. One B lies 0.33 Å from a 4-fold site of Si, with 3 C at 1.68 to 1.69 Å and 1 S at 2.09 Å. Those two atoms are 2.09 Å apart.", "relaxation_energy_eV": {"HSE06": 0.48, "DD-r²SCAN": 0.7, "HISS": 0.73, "r²SCAN": 0.52}, "phonon_energy_meV": {"HSE06": 57, "DD-r²SCAN": 58, "HISS": 59, "r²SCAN": 57}, "Huang_Rhys_factor": {"HSE06": 7.7, "DD-r²SCAN": 11.0, "HISS": 12.0, "r²SCAN": 8.3}}, {"charge": 0, "net_spin_μB": 1, "structure_in_HSE06": "One S lies on a 4-fold site of C, with 1 B at 2.07 Å and 3 Si at 2.17 to 2.30 Å. One B lies 0.30 Å from a 4-fold site of Si, with 3 C at 1.69 Å and 1 S at 2.07 Å. Those two atoms are 2.07 Å apart.", "relaxation_is_a_rough_one_from_an_extended_curve_in": "HSE06, DD-r²SCAN, HISS and r²SCAN", "relaxation_energy_eV": {"HSE06": 0.18, "DD-r²SCAN": 0.34, "HISS": 0.29, "r²SCAN": 0.2}, "phonon_energy_meV": {"HSE06": 34, "DD-r²SCAN": 45, "HISS": 44, "r²SCAN": 38}, "Huang_Rhys_factor": {"HSE06": 3.4, "DD-r²SCAN": 6.4, "HISS": 5.4, "r²SCAN": 3.7}}], "electron_capture": {"reaction": "B_Si–S_C(+1) + e⁻ → B_Si–S_C(0)", "centre": "attractive", "energy_released_eV": {"HSE06": 0.09, "DD-r²SCAN": 0.34, "HISS": 0.19, "r²SCAN": 0.05}, "barrier_rests_on_an_extended_curve_in": "HSE06, DD-r²SCAN, HISS and r²SCAN", "barrier_on_the_curves_eV": {"HSE06": 0.02, "DD-r²SCAN": 0.0, "HISS": 0.01, "r²SCAN": 0.04}, "absorbed_light_that_frees_the_carrier_eV": {"HSE06": 0.57, "DD-r²SCAN": 1.04, "HISS": 0.92, "r²SCAN": 0.57}, "doubts_on_the_cross_section": "A value over 1.2e-13 cm² passes what s-wave scattering allows at 300 K, so it only shows that the capture is very fast.", "direct_multiphonon_cross_section_at_300_K_cm²": {"HSE06": 4.7e-13, "DD-r²SCAN": 7.2e-13, "HISS": 6e-13, "r²SCAN": 2.4e-13}, "its_range_among_the_hybrids_in_decades": 0.2, "in_HSE06": {"coupling_eV_per_u½Å": 0.14, "coupling_taken_at": "B_Si–S_C(0)", "Sommerfeld_factor_at_300_K": 9.5, "coefficient_at_300_K_cm³_per_s": 9.3e-06, "cross_section_cm²": {"150 K": 1e-12, "450 K": 2.9e-13}, "its_activation_energy_near_300_K_eV": -0.03}}, "hole_capture": {"reaction": "B_Si–S_C(0) + h⁺ → B_Si–S_C(+1)", "centre": "neutral", "energy_released_eV": {"HSE06": 3.05, "DD-r²SCAN": 3.17, "HISS": 3.49, "r²SCAN": 2.55}, "barrier_rests_on_an_extended_curve_in": "HSE06", "barrier_on_the_curves_eV": {"HISS": "over 2.5"}, "emitted_light_eV": {"HSE06": 2.57, "DD-r²SCAN": 2.46, "HISS": 2.76, "r²SCAN": 2.03}, "its_width_at_0_K_eV": {"HSE06": 0.51, "DD-r²SCAN": 0.54, "HISS": 0.56, "r²SCAN": 0.5}, "doubts_on_the_cross_section": "In HSE06 the capture releases over three times its relaxation energy, where one vibration gives far too little, and other routes usually take over.", "direct_multiphonon_cross_section_at_300_K_cm²": {"HSE06": "under 1e-24", "DD-r²SCAN": "under 1e-24", "HISS": "under 1e-24", "r²SCAN": "under 1e-24"}, "in_HSE06": {"coupling_eV_per_u½Å": 0.0071, "coupling_taken_at": "B_Si–S_C(0)", "Sommerfeld_factor_at_300_K": 1.0}}, "agreement_between_methods": {"the_level_lies": {"in the gap's upper half": "HSE06, DD-r²SCAN, HISS and r²SCAN"}, "the_lower_barrier_on_the_curves_is": {"the electron's": "HSE06, DD-r²SCAN, HISS and r²SCAN"}, "the_electron's_capture_is": {"not inverted": "HSE06, DD-r²SCAN, HISS and r²SCAN"}, "the_hole's_capture_is": {"inverted": "HSE06, DD-r²SCAN, HISS and r²SCAN"}, "range_of_λ_among_the_hybrids_as_percent_of_its_mean": 42}, "atoms_in_HSE06": {"orbital_that_takes_the_carrier": "By Löwdin's projections at x = 0.5 and one k-point, which can make like atoms differ, it has 13% on Si1 (mostly p), and 32% on the half of the atoms that is furthest from the defect.", "bonds_and_near_distances_that_change_most_Å_from_+1_to_0": ["Si1–S1 2.175 → 2.296", "Si8–C7 1.880 → 1.910", "Si6–C5 1.868 → 1.893", "Si7–C6 1.868 → 1.893", "Si5–C4 1.895 → 1.873", "Si4–C4 1.894 → 1.872"], "columns": "atom | place at x = 0, in Å from the defect's middle | move to x = 1, in Å | moments at x = 0 and 1, in μB | Bader charges likewise", "nearest_atoms": ["S1 | 0.00 0.00 1.05 | 0.03 -0.02 0.01 | 0.00 0.02 | -1.51 -1.49", "B1 | 0.00 0.00 -1.05 | 0.00 0.00 0.03 | 0.00 0.00 | 1.77 1.76", "C1 | -1.43 -0.83 -1.35 | 0.00 0.00 0.00 | 0.00 0.00 | -2.70 -2.70", "C2 | 1.44 -0.83 -1.35 | 0.00 0.00 0.00 | 0.00 0.00 | -2.70 -2.70", "C3 | 0.00 1.66 -1.35 | 0.00 0.00 0.00 | 0.00 0.00 | -2.70 -2.70", "Si1 | 1.74 -1.00 1.89 | 0.13 -0.08 0.06 | 0.00 0.17 | 2.85 2.63", "Si2 | 0.00 2.01 1.89 | 0.00 -0.02 -0.01 | 0.00 0.01 | 2.85 2.84", "Si3 | -1.74 -1.00 1.89 | 0.01 0.01 -0.01 | 0.00 0.01 | 2.85 2.84", "C4 | 1.55 -0.89 3.72 | -0.02 0.01 0.03 | 0.00 0.03 | -2.86 -2.92", "Si4 | 1.55 0.90 4.34 | -0.01 0.00 0.00 | 0.00 0.02 | 2.86 2.86", "Si5 | 0.00 -1.79 4.34 | 0.00 0.01 0.00 | 0.00 0.02 | 2.86 2.86", "Si6 | 3.10 -3.58 1.80 | 0.00 0.03 0.01 | 0.00 0.06 | 2.87 2.84", "Si7 | 4.65 -0.89 1.80 | -0.03 -0.01 0.01 | 0.00 0.06 | 2.87 2.84", "Si8 | 3.10 -1.79 4.35 | -0.01 0.00 -0.04 | 0.00 0.07 | 2.85 2.83", "C5 | 3.08 -5.33 1.18 | 0.00 0.01 0.01 | 0.00 0.01 | -2.86 -2.86", "C6 | 6.17 0.00 1.18 | 0.00 -0.01 0.01 | 0.00 0.01 | -2.86 -2.86", "C7 | 3.08 -1.78 6.23 | 0.00 0.00 -0.01 | 0.00 0.01 | -2.85 -2.85"]}, "curves_in_HSE06": {"columns": "x | Q in u½Å | the cell's energy in eV above its own minimum, of B_Si–S_C(+1) | of B_Si–S_C(0). Brackets mark a point that the curve leaves out, as one charge's electrons are changing their state there or before it, and a dash one that wasn't obtained.", "points": ["-2.39 | -2.45 | 2.616 | (2.696)", "-1.78 | -1.83 | 1.413 | (1.509)", "-1.19 | -1.22 | 0.610 | (0.716)", "-0.59 | -0.60 | 0.146 | (0.250)", "0.00 | 0.00 | 0.000 | (0.073)", "0.25 | 0.26 | 0.025 | 0.042", "0.50 | 0.51 | 0.100 | 0.023", "0.75 | 0.77 | 0.224 | 0.007", "1.00 | 1.03 | 0.395 | 0.000", "2.54 | 2.61 | 2.441 | 0.616", "3.20 | 3.28 | 3.817 | 1.418", "3.86 | 3.95 | (5.490) | 2.621"]}, "host_crystal": {"primitive_cell_Å": ["3.0779 0.0000 0.0000", "-1.5390 2.6655 0.0000", "0.0000 0.0000 10.0772"], "supercell_matrix": [[0, 4, 0], [2, -1, -1], [-5, -2, 0]], "nearest_image_Å": 12.3, "means_over_directions_in_r²SCAN": {"optical_permittivity": 6.64, "static_permittivity": 10.0, "mean_longitudinal_optical_phonon_meV": 121}, "masses_of_one_band_and_valley_in_HSE06": {"electron": {"density_of_states": 0.35, "harmonic_mean": 0.34}, "hole": {"density_of_states": 1.6, "harmonic_mean": 0.68}}}, "notes_on_the_results": {"notes_with_values_in_HSE06_unless_they_name_another_method": ["In HSE06, DD-r²SCAN, HISS and r²SCAN part of the carrier's orbital lies far from the defect's middle, so its values may depend on the cell's size."]}, "run_times": ["HSE06 relaxation and search for lower electronic states in our DFT code, 3 runs (160 atoms): 22 to 29 s each on one H100.", "HSE06 in our DFT code: both charges' relaxations, the points of both curves, and the searches for lower electronic states (160 atoms): 185 s on one H100.", "HSE06 relaxation of the perfect supercell, and band edges in the primitive cell, in our DFT code (160 atoms): 12 s on one H200.", "HSE06 electron–phonon couplings with the band edges in our DFT code (160 atoms): 70 s on one H100.", "DD-r²SCAN in our DFT code: both charges' relaxations, the points of both curves, and the searches for lower electronic states (160 atoms): 214 s on one H100.", "DD-r²SCAN relaxation of the perfect supercell, and band edges in the primitive cell, in our DFT code (160 atoms): 15 s on one H100.", "HISS in our DFT code: both charges' relaxations, the points of both curves, and the searches for lower electronic states (160 atoms): 258 s on one H100.", "HISS relaxation of the perfect supercell, and band edges in the primitive cell, in our DFT code (160 atoms): 33 s on one H200.", "r²SCAN in our DFT code: both charges' relaxations, the points of both curves, and the searches for lower electronic states (160 atoms): 798 s on 32 vCPUs (Intel Xeon 6975P-C).", "r²SCAN relaxation of the perfect supercell, and band edges in the primitive cell, in our DFT code (160 atoms): 17 s on 32 vCPUs (AMD EPYC)."]}